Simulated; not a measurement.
{"formula": "Sr(VO)2(AsO4)2", "space_group": "P2_12_12_1", "property": "surface energy and band edges", "of": {"face": "(0 0 1)", "terminations": ["2 O, with V at 0.12 Å beneath it as cut", "2 O, with O at 0.62 Å beneath it as cut"]}, "method": {"name": "r²SCAN+U (U = 1 eV on V) on a slab", "program": "dft"}, "notes": ["The cut breaks 6.5 V–O (1.96 to 2.08 Å) and 4.9 Sr–O (2.50 to 2.67 Å) bonds per nm², for the two new faces together.", "The slab's two sides differ, so its energy and stress are their means, and any pair of numbers is in the order of the terminations.", "With a U, the d or f electrons at a face may have several states, and no other was sought.", "The slab is bare and stoichiometric. A learned potential (PET-OMat) chose its cut.", "The remaining notes are on the crystal's structure and ground state.", "r²SCAN+U can choose the wrong magnetic order, or give one to a crystal that really has none.", "A U can give moments to a compound with one d electron that really has none, as it does the metal SrVO₃, and VO₂, whose ions really pair."], "caution": "Some of these results are doubtful; see the notes after them.", "values": {"mean_surface_energy_J_per_m2": null, "ionisation_energy_eV": null, "electron_affinity_eV": null}, "structure": {"cell": {"a": 4.909, "b": 12.552, "c": 12.735}, "sites": [["Sr", "4a", 0.2424, 0.0056, 0.2674], ["V", "4a", 0.004, 0.8473, 0.0066], ["V", "4a", 0.2241, 0.2427, 0.0971], ["As", "4a", 0.0447, 0.4675, 0.9983], ["As", "4a", 0.2371, 0.2619, 0.7193], ["O", "4a", 0.0197, 0.1868, 0.223], ["O", "4a", 0.0216, 0.2018, 0.8029], ["O", "4a", 0.0186, 0.7132, 0.4892], ["O", "4a", 0.095, 0.3943, 0.1096], ["O", "4a", 0.0912, 0.8988, 0.6042], ["O", "4a", 0.1032, 0.3653, 0.6506], ["O", "4a", 0.1712, 0.8463, 0.1465], ["O", "4a", 0.1701, 0.4802, 0.4475], ["O", "4a", 0.1777, 0.0583, 0.4554], ["O", "4a", 0.2405, 0.7311, 0.968]], "relaxed_in": "r²SCAN+U (U = 1 eV on V)", "starting_structure": "a calculated one from the Materials Project", "slab": {"atoms": 120, "thickness_A": 25.5, "surface_cell": {"a": 4.91, "b": 12.55, "gamma": 90.0}}}, "ground_state": {"method": "r²SCAN+U", "program": "dft", "energy_above_hull_meV_per_atom": 0, "magnetic_order": "antiferromagnetic", "kind_of_order_is_decided_in_this_method": false}, "notes_on_the_results": {"notes": ["Those differ slightly, which adds to the error of any difference between the runs, and can by itself fail a check.", "As cut, the slab has an electric field inside, from a polar cut or from charge that passes between its sides, and it wasn't relaxed. Another termination of this face needn't have one. Such a field tilts a slab's levels, and makes its energy depend on its thickness. So its figures are unreliable, and none is given as a value.", "The remaining notes are on the crystal's structure and ground state.", "The magnetic order is undecided, since the lowest states are too close to rank with confidence.", "The gap depends on the order: in r²SCAN+U and on the same k-points, another state, with a net moment of 2.0 μB per formula unit, has a gap that is 0.07 eV narrower."], "on_the_method": {"known_error": "None applies, since it gives no value."}}, "run_times": {"this_property": ["The learned potential PET-OMat, first guess at the structure, which DFT may not use (60 atoms): 18 s on 4 vCPUs (AMD EPYC).", "The learned potential PET-OMat, screening and relaxations of candidate slabs, 6 runs: from 7 s (at most 96 atoms) to 18 min (at most 200 atoms, 10 faces) on 16 vCPUs, summing to 31 min.", "r²SCAN+U single point, 15 runs (spin-polarised): from 37 s (60 atoms, 10 k-points, cell with vacuum) to 77 min (180 atoms, 10 k-points, cell with vacuum) on 16 vCPUs, summing to 2.7 h.", "r²SCAN+U single point, 4 runs (spin-polarised, cell with vacuum): from 28 min (120 atoms, 60 k-points) to 86 min (180 atoms, 48 k-points) on 32 vCPUs (Intel Xeon), summing to 3.7 h.", "r²SCAN+U relaxation in a fixed cell, 7 runs (spin-polarised): from 60 s (60 atoms, 20 k-points, 6 steps) to 6.3 min (120 atoms, 4 k-points, cell with vacuum, 11 steps) on 16 vCPUs, summing to 25 min.", "r²SCAN+U relaxation in a fixed cell (180 atoms, 10 k-points, spin-polarised, cell with vacuum, 10 steps): 29 min on 32 vCPUs (Intel Xeon).", "r²SCAN+U single point (180 atoms, 10 k-points, spin-polarised, cell with vacuum): 48 min on 32 vCPUs (Intel Xeon).", "r²SCAN+U single point with band energies, 2 runs (12 k-points, spin-polarised): 19 s (60 atoms, bands at 1 k-point) and 13 min (180 atoms, bands at 22 k-points, cell with vacuum) on 16 vCPUs (AMD EPYC).", "HSE06 single point with band energies (60 atoms, 8 k-points, bands at 1 k-point, spin-polarised): 2.5 min on 32 vCPUs (Intel Xeon).", "HSE06 single point (120 atoms, 4 k-points, spin-polarised, cell with vacuum): 3.6 h on 32 vCPUs (Intel Xeon).", "Together these used 340 vCPU-hours.", "These runs were for 6 cuts of its faces together."]}}